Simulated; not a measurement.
{"formula": "Sr2YAu4Ga3", "space_group": "P-4m2", "property": "relaxed structure and formation energy", "method": {"name": "r²SCAN", "program": "our DFT code", "known_error": "On alloys and other crystals with few anions or none in our tests, it missed measured formation enthalpies by 0.05 eV per atom and volumes by 1.5% on average. Its competing phases and elements may have used any of our builds. Put on one zero, their energies agreed within 0.13 meV per atom in nine of ten, but about one magnetic run in fifty ended in another state."}, "notes": ["A learned potential took the relaxation's first steps, and DFT finished it. No distortion of lower symmetry was looked for, except any that an order of spins or orbitals brings, so the crystal may be unstable against one.", "The values with spin–orbit coupling rest on a further run, with no atom moved. All the others leave it out. In our tests on six compounds, our DFT code and VASP differed by 0.01 eV per atom on average in the coupling's effect on the formation energy.", "The hull is built from a list of measured and predicted phases of these elements, in the same method. Most of those were relaxed by a learned potential and then loosely by DFT, which in a few left the potential's cell as it was.", "In our tests the cohesive energies of 22 transition metals missed by 0.4 eV per atom on average, and a compound carries its elements' errors in proportion.", "The states at the Fermi level are averaged over about 0.1 eV.", "A label such as Au1 counts that element's sites, in the structure's order.", "Our list of phases has no other structure of this formula, so none was compared."], "values": {"formation_energy_eV_per_atom": -0.681, "energy_above_hull_meV_per_atom": 92, "cohesive_energy_eV_per_atom": 3.67, "band_gap_eV": 0.0, "states_at_fermi_level_per_eV_per_atom": 0.44, "unenhanced_sommerfeld_coefficient_mJ_per_K2_per_mol_of_atoms": 1.03, "density_g_per_cm3": 9.08, "volume_Å3_per_atom": 23.07, "magnetic_order": "none", "formation_energy_with_spin_orbit_eV_per_atom": -0.698, "band_gap_with_spin_orbit_eV": 0.0, "states_at_fermi_level_with_spin_orbit_per_eV_per_atom": 0.45, "dimensions_of_bonding": 3, "is_polar": false, "nearest_neighbours_Å": {"Au–Ga": 2.54, "Y–Au": 2.87, "Sr–Au": 3.4}, "neighbours": {"Sr": "8 Au (4 at 3.40 and 4 at 3.46 Å), 7 Ga (4 at 3.43, 2 at 3.82 and 1 at 3.85 Å) and 2 Y at 3.82 Å", "Y": "4 Au at 2.87 Å, 4 Ga at 3.20 Å and 4 Sr at 3.82 Å [distorted cuboctahedron]", "Au1 and Au2": "4 Ga at 2.62 Å, 4 Au at 3.20 Å and 4 Sr at 3.40 Å [distorted cuboctahedron]", "Au3": "3 Ga (1 at 2.54 and 2 at 2.87 Å), 2 Y at 2.87 Å and 4 Sr at 3.46 Å", "Ga1": "4 Au at 2.87 Å, 4 Y at 3.20 Å and 4 Sr at 3.82 Å [distorted cuboctahedron]", "Ga2": "5 Au (1 at 2.54 and 4 at 2.62 Å) and 4 Sr at 3.43 Å"}, "lowest_mixture_of_other_formulas": [{"formula": "SrAuGa", "space_group": "Imm2", "share_of_atoms": 0.3, "formation_energy_eV_per_atom": -0.726, "structure_is_from": "OQMD"}, {"formula": "YAuGa", "space_group": "Imm2", "share_of_atoms": 0.3, "formation_energy_eV_per_atom": -0.921, "structure_is_by_analogy": true}, {"formula": "SrAu2Ga2", "space_group": "P4/nmm", "share_of_atoms": 0.25, "formation_energy_eV_per_atom": -0.64, "structure_is_from": "the Materials Project"}, {"formula": "SrAu2", "space_group": "Imma", "share_of_atoms": 0.15, "formation_energy_eV_per_atom": -0.793, "structure_is_from": "the Materials Project"}], "energy_above_that_mixture_meV_per_atom": 92}, "structure": {"cell": {"a": 4.529, "c": 11.249}, "sites": [["Sr", "2g", 0, 0.5, 0.274], ["Y", "1a", 0, 0, 0], ["Au", "1c", 0.5, 0.5, 0.5], ["Au", "1d", 0, 0, 0.5], ["Au", "2g", 0, 0.5, 0.8426], ["Ga", "1b", 0.5, 0.5, 0], ["Ga", "2g", 0, 0.5, 0.6165]], "relaxed_in": "r²SCAN", "before_relaxation": {"source": "a calculated one from the Alexandria database", "space_group": "P-4m2", "cell": {"a": 4.546, "c": 11.491}, "sites": [["Sr", "2g", 0, 0.5, 0.2747], ["Y", "1a", 0, 0, 0], ["Au", "1c", 0.5, 0.5, 0.5], ["Au", "1d", 0, 0, 0.5], ["Au", "2g", 0, 0.5, 0.842], ["Ga", "1b", 0.5, 0.5, 0], ["Ga", "2g", 0, 0.5, 0.6175]]}}, "notes_on_the_results": {"notes": ["The formation energy is relative to fcc Sr (ferromagnetic in r²SCAN, unlike the real metal; the moments lower that metal by about 8 meV per Sr atom), hcp Y (ferromagnetic in r²SCAN, unlike the real metal; the moments lower that metal by about 40 meV per Y atom), fcc Au and α-Ga.", "No lower state came from starting with parallel spins."]}, "run_times": {"relaxation_and_ground_state": ["The learned potential PET-MAD, first guess at the structure, which DFT may not use (10 atoms): 11 s on 4 vCPUs (Intel Xeon).", "Our DFT code, r²SCAN single point, 5 runs (10 atoms): from 24 s (128 k-points, light settings) to 55 s (384 k-points) on 4 vCPUs (Intel Xeon), summing to 3.1 min.", "Our DFT code, r²SCAN relaxation (10 atoms, 196 k-points, 5 steps): 8 s on 16 vCPUs (AMD EPYC).", "Our DFT code, r²SCAN single point with band energies (10 atoms, 196 k-points, bands at 121 k-points): 15 s on 16 vCPUs (AMD EPYC).", "Our DFT code, r²SCAN single point with density of states (10 atoms, 147 k-points, 1,176-point k-mesh for the density of states): 13 s on 16 vCPUs (AMD EPYC).", "Our DFT code, r²SCAN+SOC single point with density of states (10 atoms, 147 k-points, 1,176-point k-mesh for the density of states): 54 s on 16 vCPUs (AMD EPYC).", "Together these used 37 vCPU-minutes."]}}